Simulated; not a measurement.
{"formula": "Y3Cu", "space_group": "Cmcm", "property": "electric field gradients and quadrupole couplings", "method": {"name": "r²SCAN", "program": "dft", "known_error": "In our tests on 74 crystals, none a known magnet or with a U, 83 quadrupole couplings lay typically 10% from the measured ones, but small ones can be far off, and in four salts with nearly degenerate d orbitals Fe's Mössbauer splittings were mostly 1.6 to 3 times too large."}, "notes": ["The gradients are for atoms at rest. Vzz is the tensor's principal value of largest size. A coupling is the size of eQVzz/h, for the isotope's tabulated quadrupole moment Q (Stone, IAEA, INDC(NDS)-0833, 2021). A site's number counts its element's sites in the structure's order.", "The gradients are those of the magnetic state, whose order, uneven filling of the orbitals or slight distortion can give a site a gradient or an asymmetry that the structure's symmetry forbids. Where it makes a site's atoms differ, the largest is given. An NQR line leaves out the hyperfine field of that order, which would split it.", "The remaining notes are on the crystal's structure and ground state.", "r²SCAN can give a metal moments that are too large, or that the real one lacks, and can choose the wrong order."], "caution": "Some of these results are doubtful; see the notes after them.", "structure": {"cell": {"a": 3.679, "b": 12.304, "c": 9.798}, "sites": [["Y", "4c", 0, 0.0769, 0.25], ["Y", "8f", 0, 0.3637, 0.0677], ["Cu", "4c", 0, 0.7589, 0.25]], "relaxed_in": "r²SCAN", "starting_structure": "a calculated one from the Alexandria database"}, "values": {"sites": {"Y1": {"Vzz_1e21_V_per_m2": -2.58, "asymmetry": 0.61}, "Y2": {"Vzz_1e21_V_per_m2": -3.34, "asymmetry": 0.0}, "Cu": {"Vzz_1e21_V_per_m2": 4.12, "asymmetry": 0.09, "Vzz_axis": "along a", "isotope": "63Cu", "quadrupole_coupling_size_MHz": 21.9, "highest_NQR_line_MHz": 11.0}}}, "ground_state": {"method": "r²SCAN", "program": "dft", "energy_above_hull_meV_per_atom": 32, "magnetic_order": "antiferromagnetic"}, "notes_on_the_results": {"notes": ["By Löwdin's projections, Cu's d orbitals hold 9.67 electrons, and dxy + dx²−y² − (dxz + dyz)/2 − dz² is 0.00, with z along the axis of Vzz. These counts move charge from anions to cations, so they compare only between sites with like neighbours, and to about 0.03 electron. A positive imbalance makes Vzz more positive, but uneven p orbitals, which aren't counted, often outweigh it.", "At Y1 and Y2, a coarser mesh of k-points may change the gradient by up to a quarter, or by 0.04 × 10²¹ V/m² where it is small.", "The remaining notes are on the crystal's structure and ground state.", "Another structure of this formula, one from Alexandria in space group Pnma, lies 20 meV per atom below the crystal."]}, "run_times": {"this_property": ["r²SCAN single point with electric field gradients, 2 runs (16 atoms, spin-polarised): 56 s (216 k-points) and 2.0 min (440 k-points) on 16 vCPUs (AMD EPYC).", "r²SCAN single point (16 atoms, 216 k-points, spin-polarised): 93 s on 16 vCPUs (AMD EPYC).", "Together these used 72 vCPU-minutes."]}}